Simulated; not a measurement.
{"formula": "BaSr3Co4O12", "space_group": "P1", "property": "refractive index and optical absorption", "method": {"name": "r²SCAN+U by independent particles, moved to HSE06's gap, without excitons, local fields, phonons or spin–orbit coupling", "program": "dft", "known_error": "We have no test on magnets, and in our tests on 54 other crystals with direct gaps over 1.2 eV, it missed the refractive index measured below the gap by 3% on average."}, "notes": ["In a magnet one shift for all transitions is crude, and those within an ion's own shell, which colour many such crystals, are missing.", "The onsets share the error of HSE06's gap. In our tests on 44 magnetic insulators of 3d metals, HSE06 missed the measured gap, mostly an edge of absorption, by 0.7 eV on average, and was usually too wide.", "The remaining notes are on the crystal's structure and ground state.", "In our tests on oxides, the gap in r²SCAN with a U missed measured ones by 0.5 eV on average, and was about as often too wide as too narrow.", "r²SCAN+U can choose the wrong magnetic order, or give one to a crystal that really has none.", "With a U, an order of the d orbitals can distort a crystal far more than it really does."], "caution": "The crystal's structure or ground state is in some doubt; see the notes after the results.", "structure": {"cell": {"a": 4.857, "b": 5.493, "c": 9.395, "alpha": 90.08, "beta": 90.67, "gamma": 90.04}, "sites": [["Ba", "1a", 0, 0, 0], ["Sr", "1a", 0.012, 0.5001, 0.5017], ["Sr", "1a", 0.5037, 0.4987, 0.1692], ["Sr", "1a", 0.5166, 0.9993, 0.6674], ["Co", "1a", 0.1764, 0.4996, 0.8305], ["Co", "1a", 0.3529, 0.9996, 0.3406], ["Co", "1a", 0.6764, 0.4997, 0.8301], ["Co", "1a", 0.8534, 0.9999, 0.3404], ["O", "1a", 0.0954, 0.2273, 0.2662], ["O", "1a", 0.1058, 0.7722, 0.2661], ["O", "1a", 0.1191, 0, 0.4922], ["O", "1a", 0.4083, 0.4997, 0.6797], ["O", "1a", 0.4327, 0.7234, 0.908], ["O", "1a", 0.4354, 0.2757, 0.9077], ["O", "1a", 0.5892, 0.0004, 0.1886], ["O", "1a", 0.6084, 0.2252, 0.4153], ["O", "1a", 0.6175, 0.7742, 0.4149], ["O", "1a", 0.9144, 0.7223, 0.752], ["O", "1a", 0.9173, 0.2769, 0.7519], ["O", "1a", 0.9367, 0.5, 0.9827]], "relaxed_in": "r²SCAN+U (U = 2.3 eV on Co)", "starting_structure": "a calculated one from the Alexandria database"}, "values": {"refractive_index_at_long_wavelengths": 2.33, "electronic_permittivity": 5.42, "refractive_index_at_589_nm": 2.5, "refractive_index_at_589_nm_by_polarisation": {"at 27° from c": 2.36, "at 25° from b": 2.38, "at 9° from a": 2.74}, "birefringence_at_long_wavelengths": 0.312, "birefringence_at_589_nm": 0.38, "abbe_number": 9.1, "onset_of_direct_absorption_at_1_per_μm_eV": 2.97, "onset_above_band_gap_eV": 0.12, "onset_of_direct_absorption_at_10_per_μm_eV": 3.21, "direct_absorption_at_589_nm_per_μm": 0, "efficiency_of_an_ideal_solar_cell_0.5_μm_thick_by_direct_absorption_percent": 5.0}, "ground_state": {"method": "r²SCAN+U", "program": "dft", "energy_above_hull_meV_per_atom": 8, "magnetic_order": "antiferromagnetic", "kind_of_order_is_decided_in_this_method": false}, "notes_on_the_results": {"notes": ["Every transition is moved up by 1.18 eV, which makes the least direct gap 2.86 eV, as in HSE06. That is also its band gap, to within 0.02 eV.", "The transition across r²SCAN+U's least direct gap is forbidden or nearly so: its Kane energy 2|p|²/m is under 0.01 eV. No transition at that point up to 3.0 eV higher has a mean Kane energy of 1 eV.", "Some polarisation reaches 1 per μm at 2.92 eV, and at 3.03 eV all of them do, a spread of 0.11 eV. The first polarisation lies nearly perpendicular to the ac plane and the last nearly perpendicular to the bc plane, 89° apart.", "Up to 10 eV, the mean ε₂, smoothed by 0.1 eV, has a peak of 9.2 at 4.7 eV.", "Sunlight (AM1.5G) offers 2.7 mA/cm² above the band gap of 2.85 eV, of which a film 500 nm thick on a mirror, with no reflection at its front, absorbs 2.1. With only the radiative loss of a perfect absorber with that gap, a film's efficiency would be 5.0%.", "The remaining notes are on the crystal's structure and ground state.", "The crystal's structure is within 0.1 Å of space group Pm.", "The crystal's relaxation began in space group Pm with 20 atoms in the primitive cell, and didn't keep that symmetry.", "The magnetic order is undecided, since the lowest states are too close to rank with confidence."]}, "run_times": {"this_property": ["HSE06 single point with band energies (40 atoms, 20 k-points, bands at 8 k-points, spin-polarised): 3.4 min on 32 vCPUs (AMD EPYC).", "r²SCAN+U single point with independent-particle optics (40 atoms, 80 k-points, 20-point k-mesh for the optics, 371 bands, k·p interpolation between the k-points, spin-polarised): 4.4 min on 16 vCPUs (AMD EPYC).", "r²SCAN+U single point with independent-particle optics (40 atoms, 80 k-points, 1 k-point for the optics, 135 empty bands, spin-polarised): 6.9 min on 16 vCPUs (AMD EPYC).", "Together these used 4.8 vCPU-hours."]}}